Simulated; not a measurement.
{"material": "amorphous Hf₄₆Al₄₄La₅Si₅ oxynitride with 5% N", "nominal_atomic_percent": {"Al": 16.22, "Hf": 16.96, "La": 1.84, "N": 3.16, "O": 59.97, "Si": 1.84}, "how_its_cells_were_made": "The learned potential PET-MAD-S 1.6 cooled 6 melts of about 100 atoms (starting temperature 4100 to 4400 K) at 89 to 96 K/ps, with its pressure corrected to DFT's, to 45% of their starting temperature, and then to 300 K in a few ps. VASP, in r²SCAN+rVV10 without spin, then relaxed each glass's atoms and volume at 0 K. Springs kept the hot anions from pairing. So fast a quench leaves more disorder than a real glass has, and the composition may really crystallise or unmix.", "cell": "Number 6 of 6. One cell's values scatter about the glass's.", "atoms_in_the_cell": {"Al": 17, "Hf": 17, "La": 2, "N": 3, "O": 62, "Si": 2}, "structure": {"method": "A learned potential's quench, last relaxed in r²SCAN+rVV10 by our DFT code.", "cubic_cell_side_angstrom": 10.674, "positions_angstrom": {"Al": [[10.36, 5.06, 2.64], [10.37, 2.15, 8.93], [1.5, 7.45, 7.64], [2.75, 3.05, 10.0], [1.0, 9.33, 2.6], [0.73, 4.46, 5.0], [7.7, 3.63, 5.76], [2.01, 3.32, 2.43], [10.55, 7.46, 5.08], [2.0, 10.0, 8.99], [0.59, 6.53, 10.64], [0.95, 0.93, 0.92], [10.43, 1.62, 3.68], [3.87, 0.44, 0.3], [5.71, 0.69, 2.85], [6.67, 4.44, 0.17], [9.22, 4.37, 10.66]], "Hf": [[4.3, 8.23, 4.37], [0.35, 10.63, 6.42], [5.27, 10.61, 6.08], [3.52, 6.14, 1.15], [5.39, 2.26, 8.33], [7.76, 10.66, 8.08], [6.81, 6.19, 2.93], [2.22, 2.47, 7.01], [4.99, 8.44, 8.77], [8.24, 0.97, 0.44], [9.98, 5.25, 7.6], [7.15, 7.12, 6.55], [8.0, 7.54, 9.67], [5.78, 8.91, 1.43], [2.86, 0.47, 3.82], [7.99, 3.15, 2.93], [4.41, 5.35, 8.68]], "La": [[4.76, 3.38, 4.56], [8.33, 9.54, 3.92]], "N": [[1.08, 0.58, 2.75], [8.6, 9.83, 10.01], [0.37, 3.45, 3.36]], "O": [[5.79, 5.12, 1.51], [9.62, 3.77, 9.07], [1.79, 0.54, 7.75], [3.12, 2.4, 3.37], [8.58, 5.13, 2.55], [0.52, 6.29, 6.38], [0.75, 8.67, 6.36], [8.76, 2.7, 4.71], [0.7, 6.32, 8.91], [7.46, 7.89, 2.18], [1.58, 1.28, 5.39], [4.11, 1.69, 6.69], [3.16, 6.7, 4.88], [2.2, 0.1, 10.54], [0.15, 9.77, 1.03], [7.34, 10.47, 6.07], [6.25, 2.35, 2.6], [6.89, 10.64, 1.61], [8.02, 3.24, 0.69], [4.76, 7.38, 2.37], [4.17, 1.88, 10.06], [8.83, 6.88, 8.01], [7.97, 5.58, 10.4], [10.61, 5.08, 0.83], [6.86, 4.37, 4.27], [2.49, 4.26, 5.56], [9.02, 1.4, 2.42], [1.87, 2.53, 0.84], [9.84, 7.62, 0.02], [2.68, 9.08, 3.14], [5.6, 0.13, 8.1], [10.21, 1.46, 10.56], [8.77, 7.78, 5.43], [3.52, 9.87, 5.33], [5.86, 4.01, 9.39], [9.93, 0.33, 4.85], [4.1, 6.94, 9.88], [0.25, 3.64, 6.55], [9.7, 0.92, 7.77], [8.25, 5.11, 6.48], [4.78, 5.07, 6.41], [0.43, 9.23, 9.07], [2.88, 6.25, 7.47], [1.36, 2.71, 8.88], [2.81, 4.87, 2.45], [2.9, 8.68, 8.31], [5.05, 1.11, 4.43], [1.84, 7.17, 0.96], [10.54, 8.52, 3.62], [6.17, 6.98, 4.65], [7.18, 8.71, 8.11], [3.26, 4.69, 10.4], [0.15, 5.93, 4.07], [7.25, 1.49, 9.42], [6.28, 7.9, 10.49], [6.59, 2.71, 6.74], [4.22, 0.31, 1.99], [5.28, 8.49, 6.45], [6.01, 6.59, 8.23], [3.59, 3.49, 8.23], [4.71, 9.7, 10.43], [5.79, 9.59, 3.6]], "Si": [[10.12, 9.21, 10.36], [3.31, 5.63, 6.04]]}}, "density": {"method": "The volume that VASP's r²SCAN+rVV10 gave after the learned potential's quench.", "known_error": "It was 4% from the measured density (root mean square) in 45 oxide glasses and dense films.", "g_per_cm3": 6.64}, "thermal_conductivity": {"method": "Calculated by the harmonic theory of Allen and Feldman, in r²SCAN+rVV10 without spin, by our plane-wave PAW DFT code. That relaxed the cell's atoms again at its volume, to 0.003 eV/Å, and found its force constants by perturbation theory, at 500 eV and Γ. They were interpolated to 4×4×4 wavevectors, with the long-ranged forces of the Born charges. A mode's diffusivity sums its couplings to the others by the heat flux, and we gave that sum's delta function a Gaussian's standard deviation of 1.3 meV, which is four spacings of the lower half of the modes. The modes have Bose–Einstein statistics, and the structure is frozen at every temperature. Anharmonicity, the long free paths of sound waves, any electrons' heat and a film's interfaces are left out.", "known_error": "It usually reads low, and it failed its check on films. For about 55 bulk oxide glasses at room temperature, it gave a median 0.8 of the measured value, and 0.65 to 1.1 for eight in ten. About a quarter of those were measured as diffusivities, which we multiplied by our own heat capacities. For 19 oxide and nitride films the median was 0.8 too, but that range was 0.5 to 1.6, and it predicted the changes between one laboratory's films no better than assuming none. In–Zn and In–Ga–Zn oxides read 0.45 to 0.75, and no oxide of Hf or Zr could be checked. Other temperatures are nearly unchecked, and the cold values can be much lower still, as Si₃N₄'s was at 100 K.", "at_300_k_w_per_m_k": 0.876, "along_x_y_and_z_at_300_k_w_per_m_k": [0.808, 0.911, 0.908], "by_temperature_w_per_m_k": {"100 K": 0.386, "150 K": 0.563, "200 K": 0.7, "250 K": 0.801, "300 K": 0.876, "400 K": 0.971, "500 K": 1.03, "600 K": 1.06}}, "dielectric_response": {"method": "Perturbation theory in r²SCAN+rVV10 by our DFT code, on a shifted 2×2×2 mesh, with the ions' part from the harmonic modes at Γ. One soft mode can dominate that part in a cell.", "known_error": "These weren't themselves checked against measurements. In 356 oxide cells both constants were a median 2% above those of a method in VASP, whose static constant erred by about 25% against measured oxides. That one was 1.6 to 1.8 times too high for five of nine films with much La or Zr, and only 0.4 to 0.6 of the four highest measured constants, those of Nb₂O₅, SrTa₂O₆, LaLuO₃ and a bismuth borate.", "electronic_dielectric_constant": 3.75, "static_dielectric_constant": 16.4, "mean_born_charges_e": {"Al": 2.94, "Hf": 4.71, "La": 4.13, "N": -2.51, "O": -2.21, "Si": 3.2}}, "run_times": ["r²SCAN+rVV10 relaxation, perturbation theory with a field and Allen–Feldman sums in our DFT code (103 atoms): 573 s on 16 vCPUs (AMD EPYC)."]}